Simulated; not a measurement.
{"formula": "Cs3Sc3SnS8", "space_group": "R-3m", "property": "band gap", "method": {"name": "HSE06, without phonons or spin–orbit coupling, but for the values that name the coupling", "program": "dft", "known_error": "In our tests on 150 semiconductors to which it gave 1 to 4 eV, HSE06 missed the measured gap by 0.3 eV on average, and was up to about 1 eV too narrow in ionic ones."}, "notes": ["The change that spin–orbit coupling makes to the gap is from HSE06 made self-consistent with it."], "structure": {"cell": {"a": 7.587, "c": 24.308}, "sites": [["Cs", "9d", 0.5, 0, 0.5], ["Sc", "9e", 0.5, 0, 0], ["Sn", "3a", 0, 0, 0], ["S", "6c", 0, 0, 0.276], ["S", "18h", 0.1657, 0.8343, 0.058]], "relaxed_in": "r²SCAN+rVV10", "starting_structure": "a calculated one from the Alexandria database"}, "values": {"band_gap_eV": 1.42, "gap_type": "direct", "valence_top_at": "Γ", "conduction_bottom_at": "Γ", "least_direct_gap_eV": 1.42, "band_gap_with_spin_orbit_eV": 1.38, "least_direct_gap_with_spin_orbit_eV": 1.38}, "ground_state": {"method": "r²SCAN+rVV10", "program": "dft", "energy_above_hull_meV_per_atom": 40, "band_gap_eV": 0.81, "band_gap_with_spin_orbit_eV": 0.78, "magnetic_order": "none"}, "run_times": {"this_property": ["HSE06 single point with band energies (15 atoms, 50 k-points, bands at 2 k-points): 34 s on 16 vCPUs (Intel Xeon).", "HSE06 single point (15 atoms, 16 k-points): 13 s on 16 vCPUs (Intel Xeon).", "HSE06+SOC single point (15 atoms, 16 k-points): 96 s on 16 vCPUs (Intel Xeon).", "Together these used 38 vCPU-minutes."]}}